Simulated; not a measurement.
{"formula": "Ba2BiInSe5", "space_group": "Cmc2_1", "property": "the gap and the moments in a hybrid functional", "method": {"name": "a hybrid functional, starting from the crystal as relaxed in r²SCAN+rVV10", "program": "dft", "settings": {"hybrid": "PBE0"}, "run_in": "PBE0", "as_run": ["The DFT code calculated the crystal as relaxed in r²SCAN+rVV10, with no atom moved, in PBE0, which has 25% exact exchange at every range, with the rest of exchange and correlation from PBE."], "in_general": "Bands and any moments are made self-consistent in the hybrid from the ground state's magnetic order, with atoms held and without spin–orbit coupling. The less a crystal screens, the more exact exchange it needs. In our tests against 125 nonmagnetic solids' measured gaps, HSE06 was mostly nearer where PBE0 gave under 5 eV, which averaged 0.5 too wide. PBE0 was nearer above. Beyond 6.5 eV both fell short. The DFT code gives the levels and the moments, and our own scripts find the band edges among them.", "caveats": ["Spin–orbit coupling, which is left out, may narrow this gap. In our tests on 266 insulators with bismuth, pooled over methods from PBE and r²SCAN to hybrids and G₀W₀, it took 0.45 eV off the gap in the median, and up to 1.7."]}, "notes": ["The DFT code calculated the crystal as relaxed in r²SCAN+rVV10, with no atom moved, in PBE0, which has 25% exact exchange at every range, with the rest of exchange and correlation from PBE."], "values": {"band_gap_by_PBE0_in_eV": 2.4}, "structure": {"cell": {"a": 4.325, "b": 19.093, "c": 13.23}, "sites": [["Ba", "4a", 0, 0.1134, 0], ["Ba", "4a", 0, 0.129, 0.3735], ["Bi", "4a", 0, 0.2163, 0.6632], ["In", "4a", 0, 0.442, 0.2438], ["Se", "4a", 0, 0.045, 0.6322], ["Se", "4a", 0, 0.2847, 0.0177], ["Se", "4a", 0, 0.3125, 0.32], ["Se", "4a", 0, 0.3585, 0.6843], ["Se", "4a", 0, 0.4957, 0.914]], "relaxed_in": "r²SCAN+rVV10", "starting_structure": "a measured one from the Crystallography Open Database"}, "notes_on_the_results": {"notes": ["Band gap (PBE0): 2.40 eV, indirect, from a point near k = (0.26, 1, 0) to Γ. The least direct gap is 2.73 eV, at Γ. Spin–orbit coupling, which is left out, may narrow this gap. In our tests on 266 insulators with bismuth, pooled over methods from PBE and r²SCAN to hybrids and G₀W₀, it took 0.45 eV off the gap in the median, and up to 1.7. r²SCAN+rVV10's own gap is 1.41 eV, and its least direct gap is 1.66 eV. Here k is in the reciprocal axes of the conventional cell."]}, "run_times": {"this_calculation": ["PBE0 single point with band energies (18 atoms, 24 k-points, bands at 4 k-points): 61 s on 32 vCPUs (AMD EPYC)."]}}